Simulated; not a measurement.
{"material": "amorphous SiO₂/largely crystalline HfO₂ with an oxide layer of 75% Pb and 25% Ta", "family": "dipole layers between amorphous silica and largely crystalline hafnia", "design": {"dopant": "Pb", "codopant": "Ta", "share": 25}, "added_cations_1e14_per_cm2": {"Pb": 5.44, "Ta": 1.81}, "method": "Learned potentials made this structure. NEP89 quenched the two films, and PET-MAD relaxed them, and then, with every mass set to 25 u, melted the middle of the stack at 5000 K, held it at 3200 K for 4.5 ps, cooled it to 1400 K in 9 ps and then to 100 K, and relaxed it. r²SCAN at 500 eV (PAW, Γ point, dipole correction) then relaxed it for up to 12 steps, towards 0.12 eV/Å. Atoms tagged 0 stayed where the potentials put them, and those tagged 2 moved as one body. The undoped stacks' and crystalline oxides' values were calculated beforehand in the DFT code, with the same PAW files. A threshold shift is the vacuum step of a blank, which is the same stack with a layer of HfO₂, less this stack's.", "check_against_measurements": "This method missed its check: for six elements, differences between mean shifts were 0.32 V off, where 0.25 was allowed and predicting no change gives 0.44. That supports a large change's direction, and not its size. The other quantities are unchecked. No measured shift was compared for Pb.", "limits": "There is no silicon channel, gate metal or fixed charge, and the layer was put at the interface by hand. The potentials have no explicit long-range electrostatics. PET-MAD's energies favour large dipoles more than r²SCAN's do, so it probably exaggerates differences between layers. The slab's free faces can set its gap. The melt's height is fixed by an assumed volume for each oxide, which the added thickness mostly repeats.", "note": "This is one small glass. Its step scatters from glass to glass by 0.6 to 1.2 V, depending on the layer, so only the mean of many is a prediction. A state's shares are as the DFT code divides it among the atoms, and another division would give other shares.", "zero_of_the_shifts": "The blank only adds HfO₂ to HfO₂, which should shift nothing, yet its vacuum step lies 0.26 ± 0.05 V from that of the stack with no layer, for an unknown cause. So the zero of these shifts is unsure by about that much, and those from the blank were mostly more negative than the measured ones.", "threshold_shift_of_all_cells_V": {"mean": -0.718, "standard_error": 0.073, "cells": 128, "mean_from_the_stack_with_no_layer": -0.453}, "r2SCAN": {"vacuum_step_hafnia_less_silica_eV": -1.775, "slab_gap_eV": 3.589, "highest_filled_state_shares": {"Si": 0.03, "O": 0.81, "Hf": 0.0, "Ta": 0.0, "Pb": 0.16}, "lowest_empty_state_shares": {"Si": 0.02, "O": 0.37, "Hf": 0.06, "Ta": 0.05, "Pb": 0.5}, "threshold_shift_V": 0.169, "largest_force_left_eV_per_angstrom": 1.781, "dopants": {"Pb": {"effective_coordination_number": 3.87, "oxygen_bond_angstrom": 2.362, "share_of_its_oxygens_on_Si": 0.5, "share_of_its_oxygens_on_Hf": 0.55}, "Ta": {"effective_coordination_number": 4.69, "oxygen_bond_angstrom": 1.941, "share_of_its_oxygens_on_Si": 0.4, "share_of_its_oxygens_on_Hf": 0.4}}, "Si_O_Si_bridges": 41, "oxygens_on_one_Si": 14, "O_O_bonds": 0}, "structure_from_the_learned_potentials": {"cell_angstrom": [10.5, 10.5, 30.0], "elements": "Si Si O O Si O O Si O Si Si Si O O O O Si Si O O O O Si O O O O O Si O Si O O O O O Si O Si O Si O O O O O O O O O Si O Si Si Si Si O Si O O O O O Si Si O O O O O O Si O Hf O Hf O O O O O O O O O Hf O Hf Hf O O O O O O Hf Hf O Hf Hf O O O O O O Hf Hf O Hf Hf Hf O O Hf O Hf O O Hf O Hf O O Hf Hf O Hf O O O O O O Hf O O O O Hf O Hf O O Ta O O O Pb O O Pb Pb Pb O O O Pb O Ta Pb O O", "tags": "0110000100011010001011010101101001010110101110000001011100011110110101012221211111212112122112121111211222211121222122222222121122211122112211111111111111111111111", "positions_angstrom": [[4.136, 7.156, 6.489], [7.01, 9.791, 11.946], [5.176, 2.692, 10.464], [8.192, 3.64, 8.807], [0.783, 10.255, 6.141], [3.46, 0.611, 9.173], [5.888, 6.121, 8.708], [4.802, 6.12, 11.806], [10.328, 5.417, 8.086], [1.398, 2.364, 6.634], [1.23, 7.497, 6.06], [7.897, 5.542, 12.179], [8.146, 9.304, 10.909], [1.045, 3.868, 6.21], [2.598, 2.863, 10.196], [9.166, 0.664, 9.006], [3.33, 0.616, 7.566], [4.938, 7.411, 9.104], [4.315, 6.515, 13.263], [4.761, 0.127, 7.026], [10.116, 3.72, 15.156], [8.249, 4.748, 13.53], [5.347, 4.935, 7.685], [3.074, 0.858, 11.885], [4.253, 4.158, 8.595], [6.024, 8.672, 12.477], [7.31, 9.97, 7.242], [1.287, 6.748, 10.14], [9.091, 8.012, 10.986], [4.71, 5.647, 6.37], [8.593, 3.449, 10.351], [0.608, 2.029, 8.015], [0.932, 1.259, 5.505], [1.08, 0.702, 10.251], [3.703, 7.352, 8.048], [3.906, 4.867, 11.22], [5.804, 9.42, 7.31], [8.145, 5.122, 16.068], [8.377, 8.8, 17.539], [8.168, 1.87, 6.86], [10.465, 1.53, 9.402], [9.794, 10.191, 6.737], [7.721, 2.578, 15.078], [7.596, 2.628, 11.306], [2.427, 8.648, 12.018], [0.265, 6.257, 5.617], [1.03, 7.616, 7.689], [5.348, 8.243, 6.242], [2.071, 10.156, 7.159], [5.714, 8.797, 8.814], [7.937, 3.423, 7.234], [10.035, 2.713, 10.395], [8.584, 0.428, 7.484], [2.647, 1.247, 10.4], [3.986, 3.706, 10.112], [1.357, 7.472, 11.642], [6.418, 3.913, 7.057], [10.377, 4.962, 6.524], [2.784, 7.264, 5.632], [4.574, 7.265, 10.653], [0.009, 8.455, 11.616], [8.752, 4.912, 10.962], [7.113, 5.489, 19.025], [0.256, 6.779, 8.854], [6.103, 2.044, 11.618], [8.45, 7.061, 12.144], [2.973, 2.084, 6.936], [9.384, 7.437, 9.485], [0.846, 8.879, 5.29], [1.303, 6.389, 12.827], [8.918, 4.305, 6.279], [8.511, 3.985, 14.967], [3.536, 0.363, 24.646], [10.156, 7.36, 23.183], [6.022, 2.111, 22.883], [8.535, 5.562, 20.588], [6.02, 5.61, 22.89], [4.752, 7.058, 20.836], [1.439, 3.254, 17.495], [9.827, 2.167, 19.099], [1.932, 5.548, 18.707], [9.872, 5.414, 19.082], [0.771, 9.109, 22.89], [9.875, 3.877, 21.083], [0.769, 5.611, 22.896], [0.626, 7.141, 19.343], [4.308, 0.184, 18.012], [2.243, 2.111, 24.275], [5.904, 3.858, 19.37], [8.785, 3.859, 24.651], [8.746, 2.116, 22.687], [5.578, 2.211, 13.105], [4.575, 0.575, 21.053], [3.498, 2.118, 22.691], [1.99, 7.081, 20.764], [10.156, 3.86, 23.18], [0.377, 0.26, 18.945], [7.389, 3.704, 20.727], [0.556, 3.814, 19.314], [8.508, 2.005, 20.641], [6.021, 9.11, 22.887], [9.791, 0.989, 14.851], [4.701, 3.909, 21.036], [3.497, 9.108, 22.694], [3.534, 3.86, 24.649], [8.743, 5.61, 22.694], [2.242, 5.609, 24.279], [3.246, 5.621, 20.538], [4.146, 2.834, 18.777], [8.306, 9.309, 20.713], [2.242, 9.109, 24.278], [0.71, 2.102, 15.788], [8.785, 0.363, 24.641], [8.783, 7.36, 24.653], [7.491, 9.109, 24.275], [8.966, 9.716, 18.789], [10.159, 0.361, 23.174], [6.344, 3.859, 24.7], [3.494, 5.61, 22.693], [7.493, 2.111, 24.271], [3.533, 7.36, 24.648], [4.909, 0.361, 23.176], [6.346, 0.362, 24.7], [1.094, 3.859, 24.706], [3.419, 2.125, 20.596], [7.491, 5.609, 24.278], [1.996, 0.944, 19.919], [3.148, 4.314, 17.36], [1.096, 0.361, 24.701], [1.093, 7.362, 24.71], [6.343, 7.361, 24.703], [2.054, 1.666, 14.471], [2.839, 5.198, 15.714], [9.825, 7.346, 20.91], [4.905, 3.86, 23.175], [8.745, 9.106, 22.692], [2.104, 3.802, 20.596], [1.206, 8.94, 18.877], [0.771, 2.112, 22.887], [4.906, 7.358, 23.177], [4.559, 5.466, 18.694], [5.977, 7.073, 19.209], [7.357, 7.469, 20.599], [9.866, 0.267, 21.014], [7.953, 0.653, 14.993], [6.322, 5.538, 11.852], [6.202, 0.647, 15.917], [8.352, 9.607, 16.14], [4.198, 9.615, 13.167], [0.674, 0.646, 17.109], [6.165, 0.462, 11.232], [9.757, 6.471, 15.613], [3.489, 9.422, 19.941], [3.715, 3.229, 13.871], [7.748, 10.476, 13.281], [6.857, 8.38, 17.996], [9.455, 7.576, 17.55], [2.603, 7.025, 14.494], [4.244, 2.87, 16.26], [5.225, 1.526, 17.26], [1.004, 0.15, 12.801], [6.631, 2.291, 18.352], [7.28, 0.441, 20.686]]}, "structure_after_r2SCAN": {"cell_angstrom": [10.5, 10.5, 30.0], "elements": "Si Si O O Si O O Si O Si Si Si O O O O Si Si O O O O Si O O O O O Si O Si O O O O O Si O Si O Si O O O O O O O O O Si O Si Si Si Si O Si O O O O O Si Si O O O O O O Si O Hf O Hf O O O O O O O O O Hf O Hf Hf O O O O O O Hf Hf O Hf Hf O O O O O O Hf Hf O Hf Hf Hf O O Hf O Hf O O Hf O Hf O O Hf Hf O Hf O O O O O O Hf O O O O Hf O Hf O O Ta O O O Pb O O Pb Pb Pb O O O Pb O Ta Pb O O", "tags": "0110000100011010001011010101101001010110101110000001011100011110110101012221211111212112122112121111211222211121222122222222121122211122112211111111111111111111111", "positions_angstrom": [[4.136, 7.156, 6.489], [6.931, 9.743, 11.714], [5.125, 2.891, 10.762], [8.192, 3.64, 8.807], [0.783, 10.255, 6.141], [3.46, 0.611, 9.173], [5.888, 6.121, 8.708], [4.635, 6.195, 11.771], [10.328, 5.417, 8.086], [1.398, 2.364, 6.634], [1.23, 7.497, 6.06], [7.708, 5.549, 12.115], [7.936, 9.122, 10.607], [1.045, 3.868, 6.21], [2.603, 2.836, 10.199], [9.166, 0.664, 9.006], [3.33, 0.616, 7.566], [4.938, 7.411, 9.104], [4.179, 6.659, 13.22], [4.761, 0.127, 7.026], [9.576, 4.179, 15.477], [7.97, 4.672, 13.426], [5.347, 4.935, 7.685], [3.061, 0.806, 11.9], [4.253, 4.158, 8.595], [5.786, 8.781, 12.278], [7.31, 9.97, 7.242], [1.268, 6.821, 10.139], [8.968, 7.932, 10.937], [4.71, 5.647, 6.37], [8.616, 3.495, 10.339], [0.608, 2.029, 8.015], [0.932, 1.259, 5.505], [1.061, 0.712, 10.268], [3.703, 7.352, 8.048], [3.677, 4.984, 11.182], [5.804, 9.42, 7.31], [7.434, 5.588, 15.773], [8.123, 9.112, 17.081], [8.168, 1.87, 6.86], [10.459, 1.546, 9.399], [9.794, 10.191, 6.737], [7.222, 2.828, 15.261], [7.633, 2.677, 11.297], [2.262, 8.687, 12.116], [0.265, 6.257, 5.617], [1.03, 7.616, 7.689], [5.348, 8.243, 6.242], [2.071, 10.156, 7.159], [5.714, 8.797, 8.814], [7.937, 3.423, 7.234], [10.058, 2.763, 10.371], [8.584, 0.428, 7.484], [2.65, 1.22, 10.417], [3.93, 3.772, 10.141], [1.227, 7.519, 11.646], [6.418, 3.913, 7.057], [10.377, 4.962, 6.524], [2.784, 7.264, 5.632], [4.446, 7.319, 10.609], [-0.156, 8.458, 11.612], [8.662, 4.972, 10.935], [6.846, 5.7, 18.626], [0.256, 6.779, 8.854], [6.183, 2.009, 11.603], [8.281, 7.069, 12.16], [2.973, 2.084, 6.936], [9.352, 7.347, 9.469], [0.846, 8.879, 5.29], [1.147, 6.355, 12.752], [8.918, 4.305, 6.279], [7.965, 4.231, 15.035], [3.233, 0.632, 24.21], [9.853, 7.63, 22.747], [5.719, 2.38, 22.447], [8.269, 5.817, 20.158], [5.717, 5.879, 22.454], [4.453, 7.337, 20.323], [1.261, 3.346, 17.206], [9.5, 2.433, 18.658], [1.665, 5.792, 18.189], [9.578, 5.663, 18.62], [0.468, 9.378, 22.455], [9.608, 4.159, 20.648], [0.465, 5.88, 22.46], [0.321, 7.387, 18.841], [4.104, 0.285, 17.733], [1.94, 2.381, 23.839], [5.658, 4.074, 19.026], [8.481, 4.129, 24.216], [8.442, 2.385, 22.251], [5.832, 1.864, 13.167], [4.263, 0.835, 20.64], [3.195, 2.387, 22.255], [1.68, 7.32, 20.283], [9.852, 4.13, 22.744], [0.047, 0.538, 18.489], [7.112, 3.977, 20.398], [0.249, 4.063, 18.894], [8.137, 2.221, 20.171], [5.718, 9.379, 22.452], [9.309, 1.587, 14.421], [4.404, 4.18, 20.623], [3.193, 9.378, 22.258], [3.231, 4.129, 24.213], [8.439, 5.879, 22.259], [1.939, 5.878, 23.844], [2.956, 5.881, 20.074], [3.958, 2.984, 18.406], [8.03, 9.539, 20.275], [1.939, 9.378, 23.842], [0.258, 2.426, 15.49], [8.482, 0.632, 24.206], [8.48, 7.63, 24.217], [7.188, 9.378, 23.84], [8.613, 10.059, 18.35], [9.856, 0.63, 22.738], [6.04, 4.128, 24.265], [3.19, 5.879, 22.257], [7.19, 2.381, 23.836], [3.23, 7.629, 24.212], [4.606, 0.63, 22.741], [6.042, 0.632, 24.265], [0.79, 4.128, 24.271], [3.1, 2.366, 20.184], [7.188, 5.878, 23.842], [1.653, 1.246, 19.502], [2.945, 4.37, 17.029], [0.793, 0.631, 24.265], [0.79, 7.632, 24.275], [6.04, 7.63, 24.268], [1.651, 2.023, 14.194], [2.678, 4.932, 15.209], [9.539, 7.607, 20.452], [4.602, 4.129, 22.74], [8.442, 9.376, 22.257], [1.83, 4.081, 20.132], [0.875, 9.218, 18.462], [0.468, 2.382, 22.452], [4.603, 7.628, 22.741], [4.296, 5.642, 18.252], [5.728, 7.298, 18.721], [7.058, 7.718, 20.134], [9.557, 0.539, 20.565], [7.526, 0.957, 14.54], [6.14, 5.565, 11.744], [5.877, 0.645, 15.605], [8.155, 9.922, 15.689], [4.077, 9.55, 13.282], [0.319, 0.809, 16.611], [6.255, 0.532, 10.981], [9.182, 6.767, 15.15], [3.106, 9.602, 19.692], [3.504, 3.181, 13.742], [7.913, 10.277, 12.974], [6.617, 8.59, 17.499], [9.231, 7.901, 17.169], [2.361, 6.967, 14.452], [4.086, 2.866, 15.982], [5.09, 1.594, 17.029], [0.831, 0.226, 12.736], [6.462, 2.381, 18.229], [6.969, 0.629, 20.371]]}, "run_times": ["melt and quench of 2 cells with the learned potential PET-MAD, 64 runs (163 atoms): 2,686 to 6,185 s each on 4 vCPUs (AMD EPYC).", "r²SCAN relaxation, 128 runs (163 atoms): 104 to 767 s each on 16 vCPUs (AMD EPYC, Intel Xeon).", "HSE06 single point, 4 runs (163 atoms): 394 to 766 s each on 16 vCPUs (AMD EPYC, Intel Xeon)."]}